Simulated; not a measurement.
{"formula": "RhRuS4", "space_group": "P2_1/c", "property": "surface energy and work function", "of": {"face": "(0 1 0)", "termination": "2 S, with RhRu at 0.64 Å beneath it as cut"}, "method": {"name": "r²SCAN on a slab", "program": "dft", "known_error": "In our r²SCAN tests on four faces of Fe and Ni, work functions were 0.25 to 1.0 eV too low, and Fe's mean surface energy matched measurement; other magnets' are untested."}, "notes": ["The slab was started in the crystal's magnetic order, and no other was tried at the face.", "The surface stress is rough: in our test on one face of a metal, it went from 0.8 to 1.9 N/m with the mesh and the thickness.", "The moments are sizes, for each element's outermost atoms, however deep those lie. Each is within a sphere whose radius is about 0.4 of its atom's shortest bond, so a change in that bond at the face changes the value by that alone.", "The cut breaks 6.2 Rh–S (2.39 Å) and 6.2 Ru–S (2.36 Å) bonds per nm², for the two new faces together.", "The slab is bare and stoichiometric. A learned potential (PET-OMat) chose its cut and starting positions, from which r²SCAN relaxed it. A reconstruction may have been missed, and no other thickness was tried."], "caution": "The crystal's structure or ground state is in some doubt; see the notes after the results.", "structure": {"cell": {"a": 5.652, "b": 5.678, "c": 5.703, "beta": 89.45}, "sites": [["Rh", "2a", 0, 0, 0], ["Ru", "2d", 0.5, 0, 0.5], ["S", "4e", 0.1148, 0.109, 0.393], ["S", "4e", 0.3913, 0.6159, 0.3844]], "relaxed_in": "r²SCAN", "starting_structure": "a calculated one from the Materials Project", "slab": {"atoms": 48, "thickness_A": 11.4, "surface_cell": {"a": 5.7, "b": 11.3, "gamma": 89.4}}}, "values": {"surface_energy_J_per_m2": 0.72, "work_function_eV": 4.66, "tensile_surface_stress_averaged_over_directions_N_per_m": 2.3, "outer_atoms_move_out_from_slab_middle_A": {"S": -0.02}, "moment_within_spheres_of_topmost_atoms_μB": {"Rh": 0.3}, "their_moment_within_spheres_in_the_crystal_μB": {"Rh": 0.41}}, "ground_state": {"method": "r²SCAN", "program": "dft", "energy_above_hull_meV_per_atom": 53, "magnetic_order": "antiferromagnetic"}, "notes_on_the_results": {"notes": ["The remaining notes are on the crystal's structure and ground state.", "DFT often gives a metal weak moments that the real one lacks, so this one's may not be real.", "The ground state leaves out spin–orbit coupling, which is strong on Rh, and can change or remove the moments, and with them the order and any gap."]}, "run_times": {"this_property": ["The learned potential PET-OMat, first guess at the structure, which DFT may not use (24 atoms): 12 s on 4 vCPUs (AMD EPYC).", "The learned potential PET-OMat, screening and relaxations of candidate slabs, 4 runs: from 51 s (at most 96 atoms, 1 face) to 2.5 min (at most 96 atoms, 10 faces) on 16 vCPUs, summing to 5.6 min.", "r²SCAN relaxation in a fixed cell, 5 runs (spin-polarised, cell with vacuum): from 64 s (24 atoms, 49 k-points, 5 steps) to 3.3 min (48 atoms, 28 k-points, 5 steps) on 16 vCPUs, summing to 11 min.", "r²SCAN single point, 6 runs (spin-polarised): from 52 s (24 atoms, 600 k-points) to 87 s (48 atoms, 50 k-points, cell with vacuum) on 16 vCPUs (AMD EPYC), summing to 6.2 min.", "Together these used 6.1 vCPU-hours.", "These runs were for 3 cuts of its faces together."]}}